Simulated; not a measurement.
{"formula": "ZrNiSb", "space_group": "Pnma", "property": "optical response and colour of a metal", "method": {"name": "r²SCAN", "program": "dft", "known_error": "In our tests on 21 metals, its reflectance near 633 nm missed the measured one by 4 percentage points in the median, but by 19 to 28 in copper, TiN and AuAl₂, and in an earlier test by 38 in VN."}, "notes": ["The spectrum is that of independent particles, without local fields or spin–orbit coupling. The free electrons' damping isn't calculated, but taken as 0.1 eV. The transitions between bands are smeared by 0.1 eV, and their lifetimes, which would smooth peaks and dips, are left out.", "A reflectance is a flat surface's at normal incidence, and the colour is that of its mirror reflection in daylight. They and ε are means over polarisations. The film is free-standing and has that mean ε, and the sunlight is AM1.5G. The sphere is far smaller than the wavelength, and a value for a range is a mean over photon energy.", "The lowest plasmon is taken as the first energy at which ε₁ rises through zero with an ε₂ under 2, or under 5 if that zero is sharp. The strongest peak of energy loss can lie far higher. Over 8 eV ε₁ often grazes zero, so the plasmon can be many eV wide, and another zero could have counted. Its energy hasn't been tested against measurement."], "structure": {"cell": {"a": 6.757, "b": 4.154, "c": 7.609}, "sites": [["Zr", "4c", 0.0002, 0.25, 0.1935], ["Ni", "4c", 0.3196, 0.25, 0.9112], ["Sb", "4c", 0.2064, 0.25, 0.5923]], "relaxed_in": "r²SCAN", "starting_structure": "a calculated one from the Materials Project"}, "values": {"unscreened_plasma_energy_of_free_electrons_eV": 2.8, "least_unscreened_plasma_energy_over_polarisations_eV": 2.4, "polarisation_of_plasmon_and_onset": "along a", "lowest_plasmon_eV": 17.95, "interband_onset_eV": null, "reflectance_percent": {"450 nm": 45, "550 nm": 48, "633 nm": 48, "650 nm": 48}, "permittivity_at_633_nm": {"ε1": 6.0, "ε2": 19}, "interband_ε2": {"0.5 eV": 47, "0.75 eV": 37, "1 eV": 23, "1.25 eV": 18, "1.5 eV": 21, "2 eV": 19, "3 eV": 13, "5 eV": 10}, "colour_CIELAB": {"L*": 75, "a*": 0, "b*": 3, "C*": 3}, "sunlight_absorbed_by_an_opaque_piece_percent": 50, "daylight_through_a_10_nm_film_percent": 25, "width_of_hyperbolic_range_eV": 0.0, "absorption_of_a_small_sphere_in_water_um2_per_um3": {"400 to 700 nm": 14, "700 to 1350 nm": 5.5}, "mean_interband_ε2_from_800_to_2500_nm": 27}, "ground_state": {"method": "r²SCAN", "program": "dft", "energy_above_hull_meV_per_atom": 42, "magnetic_order": "none"}, "notes_on_the_results": {"notes": ["The free electrons' plasma energy is 2.80 eV (3.4 along a, 2.6 along b and 2.4 along c). The plasmon is given for light polarised along a, where the crystal conducts best. That polarisation's ε₁ first rises through zero at 1.11 eV, but with an ε₂ of 21 that is too damped to count as a plasmon. The lowest zero that is sharp, or has little loss, is the plasmon at 17.95 eV.", "For light polarised along a, the ε₂ of the transitions between bands is already over 1 at 0.3 eV, the lowest energy that is looked at, so no onset is given. A clear window, in which it stays under 1 just above the plasmon, is looked for only where the plasmon lies under 5 eV.", "At 633 nm, depending on the polarisation, it reflects 45% along a, 48% along b and 52% along c, a contrast of 7 points.", "The absorption of a small sphere of it in water has no strong, clear peak between 0.5 and 5 eV, but rises to 41 μm² per μm³ by 5 eV. The sphere's plasmon needs ε₁ near −3.5 and a small ε₂.", "From 0.36 eV to 1.11 eV, ε₁ is negative for one polarisation and positive for another, and that is the widest of several such stretches. But to count as hyperbolic it has to be larger in size than ε₂ in both, and no such range is 0.05 eV wide. Within that stretch it comes nearest at 0.88 eV, where ε is −6.7 + 31i along a, −4.2 + 32i along b and 5.5 + 24i along c."]}, "run_times": {"this_property": ["r²SCAN single point with independent-particle optics (12 atoms, 280 k-points, 103 empty bands): 65 min on 4 vCPUs (AMD EPYC)."]}}